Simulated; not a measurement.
{"formula": "Ca2YAu6", "space_group": "C2/m", "property": "Mössbauer parameters", "of": {"nucleus": "197Au"}, "method": {"name": "r²SCAN", "program": "dft", "known_error": "Those of linear gold(I) were 11 to 38% too small, and those of square-planar gold(III) up to 1.9 mm/s off, most of all where the measured one is near zero."}, "notes": ["Spin–orbit coupling is left out, which can move the gradients at and beside Au. In our tests it moved some heavy elements' by next to nothing, and Bi's in Bi₂Se₃ by over half.", "Where the asymmetry is near 1, the signs and Vzz's axis say little.", "The line was fitted to shifts from −1.47 to +2.45 mm/s, so one outside that range may be further off."], "structure": {"cell": {"a": 5.255, "b": 15.9, "c": 5.241, "beta": 119.3}, "sites": [["Ca", "4g", 0, 0.3336, 0], ["Y", "2c", 0, 0, 0.5], ["Au", "4i", 0.3419, 0, 0.1701], ["Au", "8j", 0.1679, 0.1649, 0.3395]], "relaxed_in": "r²SCAN", "starting_structure": "a calculated one from the Alexandria database"}, "values": {"sites": {"Au1": {"isomer_shift_mm_per_s": null, "quadrupole_splitting_mm_per_s": -1.57, "Vzz_1e21_V_per_m2": -14.8, "asymmetry": 0.06, "Vzz_axis": "at 12° to its shortest bond (to Au)"}, "Au2": {"isomer_shift_mm_per_s": null, "quadrupole_splitting_mm_per_s": 1.55, "Vzz_1e21_V_per_m2": 13.2, "asymmetry": 0.83, "Vzz_axis": "at 62° to its shortest bond (to Au)"}}}, "ground_state": {"method": "r²SCAN", "program": "dft", "energy_above_hull_meV_per_atom": 87, "magnetic_order": "none"}, "notes_on_the_results": {"notes": ["The parameters are for atoms at rest. Velocities are for the γ ray of 77.3 keV. The splitting has the sign of eQVzz, for the ground level's tabulated quadrupole moment Q of +547 mb (Stone, IAEA, INDC(NDS)-0833, 2021). A site's number counts its element's sites in the structure's order.", "At Au1 the isomer shift comes out as +4.75 mm/s.", "At Au2 the isomer shift comes out as +4.93 mm/s.", "By Löwdin's projections in the DFT code, Au1's d orbitals hold 9.68 electrons, and dxy + dx²−y² − (dxz + dyz)/2 − dz² is +0.03, with z along the axis of Vzz; Au2's d orbitals hold 9.72 electrons, and dxy + dx²−y² − (dxz + dyz)/2 − dz² is +0.03, with z along the axis of Vzz. These counts move charge from anions to cations, so they compare only between sites with like neighbours, and to about 0.03 electron. A positive imbalance makes Vzz more positive, but uneven p orbitals, which aren't counted, often outweigh it.", "The isomer shift is against a source in Pt, from the density at the nucleus by a straight line that is fitted to the measured shifts of 12 sites. It misses those by nearly a fifth of their range, so the shift isn't given as a value."]}, "run_times": {"this_property": ["r²SCAN single point with electric field gradients (9 atoms, 2,187 k-points): 39 s on 16 vCPUs (Intel Xeon).", "r²SCAN single point with electric field gradients on a coarser k-mesh as a check (9 atoms, 1,029 k-points): 3.0 min on 4 vCPUs (Intel Xeon).", "r²SCAN single point (9 atoms, 480 k-points): 19 s on 16 vCPUs (AMD EPYC).", "Together these used 27 vCPU-minutes."]}}